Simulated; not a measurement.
{"material": "amorphous Zn₇₅Sn₂₅ oxide", "nominal_atomic_percent": {"O": 55.56, "Sn": 11.11, "Zn": 33.33}, "how_its_cells_were_made": "The learned potential PET-MAD-S 1.6 cooled 6 melts of about 99 atoms (starting temperature 3200 to 3600 K) at 74 to 240 K/ps, with its pressure corrected to DFT's, to 45% of their starting temperature, and then to 300 K in a few ps. VASP, in r²SCAN+rVV10 without spin, then relaxed each glass's atoms and volume at 0 K. Springs kept the hot anions from pairing. So fast a quench leaves more disorder than a real glass has, and the composition may really crystallise or unmix.", "cells": 6, "density": {"method": "The volume that VASP's r²SCAN+rVV10 gave after the learned potential's quench.", "known_error": "It was 4% from the measured density (root mean square) in 45 oxide glasses and dense films.", "g_per_cm3": 5.89}, "thermal_conductivity": {"method": "Calculated by the harmonic theory of Allen and Feldman, in r²SCAN+rVV10 without spin, by our plane-wave PAW DFT code. That relaxed each cell's atoms again at its volume, to 0.003 eV/Å, and found its force constants by perturbation theory, at 500 eV and Γ. They were interpolated to 4×4×4 wavevectors, with the long-ranged forces of the Born charges. A mode's diffusivity sums its couplings to the others by the heat flux, and we gave that sum's delta function a Gaussian's standard deviation of 0.95 to 1 meV, which is four spacings of the lower half of the modes. The modes have Bose–Einstein statistics, and the structure is frozen at every temperature. Anharmonicity, the long free paths of sound waves, any electrons' heat and a film's interfaces are left out.", "known_error": "It usually reads low, and it failed its check on films. For about 55 bulk oxide glasses at room temperature, it gave a median 0.8 of the measured value, and 0.65 to 1.1 for eight in ten. About a quarter of those were measured as diffusivities, which we multiplied by our own heat capacities. For 19 oxide and nitride films the median was 0.8 too, but that range was 0.5 to 1.6, and it predicted the changes between one laboratory's films no better than assuming none. In–Zn and In–Ga–Zn oxides read 0.45 to 0.75, and no oxide of Hf or Zr could be checked. Other temperatures are nearly unchecked, and the cold values can be much lower still, as Si₃N₄'s was at 100 K.", "numerical_tests": "In tests on three to fourteen oxide cells each, other k-points, a higher cutoff or HSE06 moved the value at 300 K by under 2%. Twice the atoms moved Al₂O₃'s by 2%, and SiO₂'s by −1 ± 8%. VASP's force constants, with our own sum, agreed within 3% in two cells.", "cautions": ["Some of these results are doubtful; see the notes after them."], "at_300_k_w_per_m_k": 0.776, "its_standard_error_over_the_cells": 0.02, "by_cell_at_300_k_w_per_m_k": {"1": 0.753, "2": 0.809, "3": 0.765, "4": 0.711, "5": 0.818, "6": 0.802}, "thermal_diffusivity_at_300_k_mm2_per_s": 0.292, "by_temperature_w_per_m_k": {"100 K": 0.452, "150 K": 0.585, "200 K": 0.674, "250 K": 0.735, "300 K": 0.776, "400 K": 0.826, "500 K": 0.854, "600 K": 0.869}, "notes_on_the_results": {"cautions": ["In cell 3, the Bragg reflections are near or over our limit for a glass, so there may be some crystalline order."]}}, "minimum_thermal_conductivity": {"method": "Cahill and Pohl's formula, for comparison, with the speeds of sound from Voigt's averages of VASP's r²SCAN+rVV10 elastic constants. For those a learned potential proposed how the ions follow a strain.", "known_error": "For about 75 oxides and nitrides, the value at 300 K was a median 1.0 times the measured one, and 0.7 to 1.6 for eight in ten. Such cells' Young's moduli average about a fifth under the measured ones, so the speeds are probably a tenth low.", "longitudinal_and_transverse_speeds_km_per_s": [5.11, 2.53], "at_300_k_w_per_m_k": 0.94, "at_high_temperature_w_per_m_k": 1.1}, "thermodynamics": {"method": "Our harmonic sums over the same r²SCAN+rVV10 modes of our DFT code, at constant volume.", "known_error": "They weren't checked against measurements. They leave out anharmonicity, expansion, the glass transition and the configurational entropy.", "heat_capacity_j_per_g_k": {"100 K": 0.21, "150 K": 0.299, "200 K": 0.367, "250 K": 0.416, "300 K": 0.451, "400 K": 0.494, "500 K": 0.518, "600 K": 0.532}, "vibrational_entropy_at_300_k_j_per_k_and_mole_of_atoms": 22.6, "zero_point_energy_mev_per_atom": 60.5}, "vibrations": {"method": "Our sums over the same harmonic r²SCAN+rVV10 modes and Allen–Feldman diffusivities of our DFT code, with the cells pooled. A participation ratio is 1 where all atoms share a mode's energy equally.", "known_error": "They weren't checked against measurements. In four cells of various glasses, VASP's wavenumbers agreed within about 5 cm⁻¹ (root mean square). So small a cell describes the lowest band poorly, and overstates a localised mode's participation ratio.", "columns": ["per cent of the modes", "their mean diffusivity in mm²/s", "per cent of the conductivity at 300 K", "their mean participation ratio at Γ", "per cent of the infrared intensity at Γ, by the Born charges of every cell"], "by_wavenumber_per_cm": {"0 to 50": [2.0, 0.808, 6.8, 0.17, 0.2], "50 to 100": [10.2, 0.419, 18.2, 0.3, 1.1], "100 to 150": [13.3, 0.367, 20.5, 0.34, 2.2], "150 to 200": [10.0, 0.351, 14.3, 0.38, 3.6], "200 to 250": [8.5, 0.294, 9.8, 0.39, 4.5], "250 to 300": [7.2, 0.188, 5.1, 0.35, 6.0], "300 to 350": [6.3, 0.161, 3.6, 0.27, 13.5], "350 to 400": [6.1, 0.188, 3.8, 0.24, 16.3], "400 to 450": [6.2, 0.222, 4.2, 0.25, 16.4], "450 to 500": [6.4, 0.236, 4.3, 0.25, 11.0], "500 to 550": [6.5, 0.218, 3.7, 0.24, 7.7], "550 to 600": [6.0, 0.199, 2.8, 0.2, 6.4], "600 to 650": [5.1, 0.171, 1.9, 0.16, 5.5], "650 to 700": [3.4, 0.103, 0.7, 0.1, 3.1], "700 to 750": [2.2, 0.065, 0.3, 0.06, 2.0], "750 to 800": [0.5, 0.016, 0.0, 0.03, 0.4], "800 to 850": [0.1, 0.008, 0.0, 0.01, 0.2]}}, "dielectric_response": {"method": "Perturbation theory in r²SCAN+rVV10 by our DFT code, on a shifted 2×2×2 mesh, with the ions' part from the harmonic modes at Γ. One soft mode can dominate that part in a cell, so these are medians over every cell.", "known_error": "These weren't themselves checked against measurements. In 356 oxide cells both constants were a median 2% above those of a method in VASP, whose static constant erred by about 25% against measured oxides. That one was 1.6 to 1.8 times too high for five of nine films with much La or Zr, and only 0.4 to 0.6 of the four highest measured constants, those of Nb₂O₅, SrTa₂O₆, LaLuO₃ and a bismuth borate.", "electronic_dielectric_constant": 4.28, "static_dielectric_constant": 13.2, "mean_born_charges_e": {"O": -2.07, "Sn": 3.9, "Zn": 2.12}}, "notes_on_the_results": {"remarks": ["3 of the 6 melts showed Bragg peaks at first, and ended amorphous only when cooled again, faster."]}, "run_times": ["r²SCAN+rVV10 relaxation, perturbation theory with a field and Allen–Feldman sums in our DFT code, 6 runs (99 atoms): 568 to 678 s each on 16 vCPUs (AMD EPYC)."]}